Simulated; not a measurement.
{"formula": "Ca3Ag5F12", "space_group": "P-62m", "property": "electric field gradients and quadrupole couplings", "method": {"name": "r²SCAN", "program": "dft", "known_error": "In our tests on 74 crystals, none a known magnet or with a U, 83 quadrupole couplings lay typically 10% from the measured ones, but small ones can be far off, and in four salts with nearly degenerate d orbitals Fe's Mössbauer splittings were mostly 1.6 to 3 times too large."}, "notes": ["The gradients are for atoms at rest. Vzz is the tensor's principal value of largest size. A coupling is the size of eQVzz/h, for the isotope's tabulated quadrupole moment Q (Stone, IAEA, INDC(NDS)-0833, 2021). A site's number counts its element's sites in the structure's order.", "The gradients are those of the magnetic state, whose order, uneven filling of the orbitals or slight distortion can give a site a gradient or an asymmetry that the structure's symmetry forbids. Where it makes a site's atoms differ, the largest is given. An NQR line leaves out the hyperfine field of that order, which would split it.", "The remaining notes are on the crystal's structure and ground state.", "Without a U, r²SCAN can turn an insulating oxide or halide with moments into a metal.", "r²SCAN can give a metal moments that are too large, or that the real one lacks, and can choose the wrong order."], "caution": "The crystal's structure or ground state is in some doubt; see the notes after the results.", "structure": {"cell": {"a": 9.497, "c": 3.675}, "sites": [["Ag", "2c", "1/3", "2/3", 0], ["Ag", "3f", 0.2715, 0, 0], ["Ca", "3g", 0.6398, 0, 0.5], ["F", "3f", 0.5163, 0, 0], ["F", "3f", 0.8039, 0, 0], ["F", "6k", 0.1906, 0.4571, 0.5]], "relaxed_in": "r²SCAN", "starting_structure": "a calculated one from the Alexandria database"}, "values": {"sites": {"Ag1": {"Vzz_1e21_V_per_m2": -3.22, "asymmetry": 0.0}, "Ag2": {"Vzz_1e21_V_per_m2": 5.21, "asymmetry": 0.58}, "Ca": {"Vzz_1e21_V_per_m2": 3.71, "asymmetry": 0.11, "Vzz_axis": "at right angles to c", "isotope": "43Ca", "quadrupole_coupling_size_MHz": 3.66, "highest_NQR_line_MHz": 0.783}, "F1": {"Vzz_1e21_V_per_m2": -2.03, "asymmetry": 0.13}, "F2": {"Vzz_1e21_V_per_m2": 9.02, "asymmetry": 0.22}, "F3": {"Vzz_1e21_V_per_m2": -3.56, "asymmetry": 0.38}}}, "ground_state": {"method": "r²SCAN", "program": "dft", "energy_above_hull_meV_per_atom": 91, "magnetic_order": "ferromagnetic", "kind_of_order_is_decided_in_this_method": false}, "notes_on_the_results": {"notes": ["Among the atoms of Ca, Vzz lies along 3 different directions.", "At Ag1, Ag2, F1, F2 and F3, a coarser mesh of k-points may change the gradient by up to a quarter, or by 0.04 × 10²¹ V/m² where it is small.", "The remaining notes are on the crystal's structure and ground state.", "The magnetic order is undecided, since the lowest states are too close to rank with confidence."]}, "run_times": {"this_property": ["r²SCAN single point with electric field gradients, 2 runs (20 atoms, spin-polarised): 52 s (378 k-points) and 79 s (833 k-points) on 16 vCPUs (AMD EPYC)."]}}